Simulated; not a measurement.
{"formula": "MgSiO3", "space_group": "Pnma", "property": "point defect", "of": {"defect": "interstitial O"}, "method": {"name": "r²SCAN supercell at one k-point, searched from several starting structures in PBEsol, corrected for its size, and set against HSE06's band edges", "program": "VASP 6.6.1, with our DFT code for the band edges and the permittivity, and pydefect 0.10.1 for the correction"}, "notes": ["Charges from +2 to −2 were calculated, in a supercell of 80 atoms whose images lie 9.5 Å apart. There, at one mean-value k-point, away from Γ, VASP relaxed 16 defect structures with PBEsol, and then, with r²SCAN, the best at each charge that the defect held. A relaxation stops, often at its first step in the second functional, once it is predicted to gain under 4 meV more in the first or 8 meV in the second, and that gain is counted. One that runs out of steps may have up to 50 meV left. The size correction (after Kumagai and Oba) uses a static permittivity of 13 to 24 by axis.", "Each charge's spin was chosen at a k-point that splits degenerate levels, and in PBEsol unless another came close there, so a higher one may be the true one. Only its likeliest places were calculated, so a lower one may have been missed. Only the nearest neighbours are listed, so longer bonds may be left out.", "The remaining notes are on the crystal's structure and ground state.", "The measured crystal that matches it was made under high pressure, and may be only metastable at normal pressure.", "A real form can lie above another if it is made at high pressure or temperature. DFT can also misrank two forms, as r²SCAN puts rutile above anatase, and hcp Co above bcc.", "The gap in r²SCAN is typically 20 to 30% too narrow, by our tests."], "caution": "Some of these results are doubtful; see the notes after them.", "structure": {"cell": {"a": 4.933, "b": 6.899, "c": 4.774}, "sites": [["Mg", "4c", 0.0576, 0.25, 0.4849], ["Si", "4a", 0, 0, 0], ["O", "4c", 0.466, 0.25, 0.6034], ["O", "8d", 0.2015, 0.5534, 0.6965]], "relaxed_in": "r²SCAN", "starting_structure": "a measured one from the Crystallography Open Database"}, "values": {"stable_charges": null, "transition_levels": null, "formation_energy_with_fermi_level_at_valence_band_top_eV": null, "formation_energy_with_fermi_level_in_mid_gap_eV": null}, "ground_state": {"method": "r²SCAN", "program": "our DFT code", "energy_above_hull_meV_per_atom": 201, "magnetic_order": "none"}, "notes_on_the_results": {"notes": ["The band edges are HSE06's, by our DFT code, 7.9 eV apart. Aligned by the mean electrostatic potential, HSE06's valence-band top lies 0.93 eV below r²SCAN's, and its conduction-band bottom 0.14 eV above r²SCAN's, whose gap is 6.87 eV with the supercell's settings. Unless it is said below, a deep level stays put while those edges move, so its depth changes by that edge's shift.", "The defect's levels aren't settled, since at a charge of +2 a run didn't finish or didn't settle.", "The study goes on without counting those runs of the defect, so none of the numbers below is settled. As the Fermi level rises through the gap, the defect's charge goes from +2 to +1, then 0, then −2. (+2/+1) lies 0.24 eV above the valence-band top and 7.69 eV below the conduction-band bottom. (+1/0) lies 1.37 eV above the valence-band top and 6.57 eV below the conduction-band bottom. (0/−2) lies 4.79 eV above the valence-band top and 3.15 eV below the conduction-band bottom. It takes more than one electron at once (negative U), and there the charge −1 lies 0.35 eV higher.", "At a charge of −2, it has 2 Si at 1.76 Å, 2 Mg at 1.89 to 2.00 Å and 3 O at 2.06 to 2.09 Å. At a charge of 0, it has 1 O at 1.42 Å, and one O atom has moved 0.7 Å away from it. At a charge of +1, with one unpaired electron and 53% of the atoms' spin on two O, it has 1 O at 1.35 Å, and one O atom has moved 0.7 Å away from it. At a charge of +2, it has 3 O at 1.55 to 1.79 Å.", "Formation energy, not settled: 4.93 eV with the Fermi level in mid-gap (3.32 eV at the valence-band top and −1.36 eV at the conduction-band bottom), under the conditions of growth that favour the defect most, with a chemical potential, counted from the element at 0 K, of −1.10 eV for O, in equilibrium with O₂ gas at 1000 K and 1 bar. Under the conditions that favour it least, it costs 3.43 eV more. Where the energy is below zero, the defect would form until it had moved the Fermi level. These energies put the crystal 194 meV per atom above its competing phases of other formulas, so it is taken as level with them, which narrows the chemical potentials' range or fixes them.", "At a charge of −2 the defect can capture a hole from the valence-band top, which frees 4.44 eV. Its luminescence isn't settled, since its levels aren't, so these numbers are only for information. The atoms then move, by 5.2 amu^½ Å in mass-weighted distance, and give 2.60 eV to phonons, so the emission peaks at 1.83 eV. Of that relaxation, 0.49 eV is the correction for the cell's size, mostly for the ions' polarisation beyond it. The motion and its forces are only those within the cell. By the forces that set off that motion, the phonons' mean energy is 45 meV, and so the Huang–Rhys factor is 58. That makes the band 0.81 eV wide at half its height in the cold, and 0.96 eV at 300 K. The two states' parabolas cross 0.32 eV up, which is the classical barrier to capture without light. Any error in HSE06's gap passes into these energies. This capture is at the level (−1/−2), 4.44 eV above the valence-band top and 3.50 eV below the conduction-band bottom. That isn't among the levels above, since the state at a charge of −1 misses being stable by 0.35 eV where it comes nearest. In that state, with one unpaired electron and 86% of the atoms' spin on two O, it has 1 Si at 1.66 Å, 1 O at 1.85 Å and 2 Mg at 1.90 to 2.08 Å, and one O atom has moved 0.8 Å away from it.", "At a charge of +2 at least one starting structure didn't settle, or rearranged the whole cell, and is left out. That near the valence-band top, and at so high a charge, (+2/+1) may not lie in the gap at all, given the error of the correction for the cell's size.", "The remaining notes are on the crystal's structure and ground state.", "The crystal lies 201 meV per atom above another structure of this formula, a measured one (COD 1548551) in space group P2_1/c."], "on_the_method": {"known_error": "This sort of defect wasn't checked systematically, but donors' levels deeper than 0.1 eV were 0.4 eV from measured ones on average, and anion vacancies' 0.6 eV; formation energies were 0.5 eV off for Schottky and Frenkel pairs, nearly all in halides, and a like calculation of neutral oxygen vacancies was 0.8 eV off."}}, "run_times": {"this_property": ["Our DFT code, r²SCAN single point (20 atoms, 72 k-points): 11 s on 4 vCPUs (Intel Xeon).", "Our DFT code, HSE06 single point with band energies (20 atoms, 32 k-points, bands at 1 k-point): 34 s on 16 vCPUs (Intel Xeon).", "Our DFT code, r²SCAN single point with band energies (20 atoms, 108 k-points, bands at 4 k-points): 12 s on 4 vCPUs (Intel Xeon).", "Our DFT code, r²SCAN DFPT Γ-point phonons, permittivity and Born charges with their ground state (20 atoms, 72 k-points, further k-points of its own for the field's response): 28 s on 16 vCPUs (AMD EPYC).", "pydefect, finite-size charge corrections, 16 runs: 2 s each on 4 vCPUs (Intel Xeon), summing to 32 s.", "Its runs, timed or not, include those on the perfect crystal, and any on an element, but not those behind its hull of competing phases."]}}